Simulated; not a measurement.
{"formula": "Al5O3N3", "space_group": "Pmm2", "property": "Seebeck coefficient against doping and temperature", "of": {"carriers": "holes"}, "method": {"name": "Boltzmann equation at a constant relaxation time, on r²SCAN's bands with spin–orbit coupling", "program": "The DFT code and BoltzTraP2 26.3.1", "known_error": "In our only tests with gaps over 1 eV in r²SCAN, on three oxides and TiCoSb, whose gaps reach 2.2 eV, it fell short of all 14 measured coefficients, typically by a third. Our checks add no k-points between the lines that a note describes, so a value can occasionally be off by several times what they show, above all where many bands cross near an edge, as in a supercell."}, "notes": ["Each mass is that of one parabolic band with as many holes and the same conductivity or Seebeck coefficient.", "While one sign of carrier conducts, the coefficient depends on how the relaxation time changes with energy, and not on its length. The second set of values has scattering in proportion to the density of states, which in doped crystals missed measurements by more, nearly always falling short, and sometimes had the wrong sign.", "The highest power factor is sought among the dopings of 10¹⁷ to 10²¹ per cm³ that give the coefficient the carriers' own sign, and leave the Fermi level within 0.5 eV of the gap.", "Doping only moves the Fermi level in the static crystal's bands, which is crude at 10²¹ per cm³. Phonon drag and polarons are left out, and whether the crystal can be so doped or so heated isn't calculated.", "The remaining notes are on the crystal's structure and ground state.", "The gap in r²SCAN is typically 20 to 30% too narrow, by our tests."], "caution": "Some of these results are doubtful; see the notes after them.", "structure": {"cell": {"a": 3.059, "b": 9.286, "c": 4.369}, "sites": [["Al", "1a", 0, 0, 0], ["Al", "2g", 0, 0.3354, 0.0098], ["Al", "2h", 0.5, 0.1653, 0.5042], ["O", "1b", 0, 0.5, 0.8452], ["O", "2h", 0.5, 0.3075, 0.2291], ["N", "1c", 0.5, 0, 0.2529], ["N", "2g", 0, 0.1696, 0.7497]], "relaxed_in": "r²SCAN", "starting_structure": "a calculated one from the Alexandria database"}, "values": {"net_doping_per_cm3": [1e+18, 1e+19, 1e+20, 1e+21], "seebeck_coefficient_microvolt_per_K": {"300 K": [730, 531, 331, 121], "600 K": [758, 560, 360, 153], "900 K": [774, 576, 376, 170]}, "seebeck_coefficient_with_scattering_by_density_of_states_microvolt_per_K": {"300 K": [769, 570, 370, 156], "600 K": [793, 595, 395, 185], "900 K": [804, 606, 407, 198]}, "seebeck_coefficient_by_axis_microvolt_per_K": {"a": {"300 K": [730, 531, 331, 121], "600 K": [758, 560, 360, 153], "900 K": [774, 575, 376, 170]}, "b": {"300 K": [634, 435, 234, 30], "600 K": [746, 548, 353, 207], "900 K": [900, 702, 507, 343]}, "c": {"300 K": [655, 457, 257, 54], "600 K": [734, 535, 338, 171], "900 K": [1077, 880, 688, 552]}}, "conductivity_over_relaxation_time_1e18_per_ohm_m_s": {"300 K": [0.01, 0.1, 1.0, 10], "600 K": [0.0098, 0.098, 0.98, 9.6], "900 K": [0.0094, 0.094, 0.94, 9.2]}, "conductivity_over_relaxation_time_by_axis_1e18_per_ohm_m_s": {"a": {"300 K": [0.03, 0.3, 3.0, 30], "600 K": [0.029, 0.29, 2.9, 29], "900 K": [0.028, 0.28, 2.8, 28]}, "b": {"300 K": [1.4e-05, 0.00014, 0.0013, 0.0056], "600 K": [8e-06, 7.9e-05, 0.00077, 0.0063], "900 K": [9.7e-06, 9.7e-05, 0.00098, 0.011]}, "c": {"300 K": [7.2e-06, 7.2e-05, 0.00068, 0.0039], "600 K": [4.3e-06, 4.3e-05, 0.00042, 0.0033], "900 K": [6.9e-06, 6.9e-05, 0.00069, 0.0081]}}, "fermi_level_below_the_valence_band_top_eV": {"300 K": [-0.18, -0.12, -0.06, 0.02], "600 K": [-0.38, -0.26, -0.14, 0.01], "900 K": [-0.58, -0.4, -0.22, -0.01]}, "conductivity_mass_in_electron_masses": {"300 K": [2.8, 2.8, 2.8, 2.8], "600 K": [2.9, 2.9, 2.9, 2.9], "900 K": [3.0, 3.0, 3.0, 3.1]}, "seebeck_mass_in_electron_masses": {"300 K": [6.2, 6.2, 6.1, 4.5], "600 K": [3.9, 3.9, 3.8, 3.1], "900 K": [2.9, 2.9, 2.9, 2.5]}, "highest_power_factor_over_relaxation_time_1e10_W_per_m_K2_s": {"300 K": 18, "600 K": 24, "900 K": 27}, "doping_at_that_power_factor_per_cm3": {"300 K": 5e+20, "600 K": 7e+20, "900 K": 8e+20}, "seebeck_coefficient_at_that_power_factor_microvolt_per_K": {"300 K": 187, "600 K": 189, "900 K": 192}, "gap_of_these_bands_eV": 4.16}, "ground_state": {"method": "r²SCAN", "program": "dft", "energy_above_hull_meV_per_atom": 117, "magnetic_order": "none"}, "notes_on_the_results": {"notes": ["The bands have a gap of 4.16 eV, against a gap of 4.16 eV without spin–orbit coupling.", "Within 0.3 eV of their top, the valence bands have maxima at Γ (one valley).", "The sums count the calculated bands' states within 1.2 eV of the band edges, with BoltzTraP2's limit on the Fermi function's argument (fd._FD_XMAX) set to 60. For the second set, our script finds the mean squared velocity at each energy in bins of 0.005 meV, on up to eight randomly shifted k-meshes.", "BoltzTraP2 interpolated the bands from 558 k-points that symmetry leaves distinct, and misses further points near the edges by about 1 meV. The crystal's lattice planes lie up to 9.3 Å apart, so each k-point near a band edge was put on a line of 12 across the zone, at right angles to those planes. As a check, the sums were repeated with lines of half as many, and with a Fourier series that is smoother from one line to the next, each time with other random shifts. That changes the given tables of Seebeck coefficients and conductivities by 1% or less, with a coefficient's size taken as at least 86 μV/K and at most 500.", "The values without an axis are for grains of all orientations side by side. It can conduct under 5% as well along b and along c as it does at best, so the coefficient there is of little use."]}, "run_times": {"this_property": ["r²SCAN+SOC single point with band energies, 3 runs (11 atoms, 72 k-points): from 8 s (bands at 70 k-points) to 17 s (bands at 152 k-points) on 16 vCPUs (AMD EPYC), summing to 35 s.", "r²SCAN+SOC single point with band energies, 2 runs (11 atoms, 72 k-points, bands at 162 k-points): 42 s to 3.0 min each on 4 vCPUs (Intel Xeon).", "BoltzTraP2, band interpolation and Boltzmann transport, 3 runs (11 atoms, 16 bands): from 36 s (558 irreducible k-points) to 38 s (383 irreducible k-points) on 4 vCPUs (AMD EPYC), summing to 1.9 min.", "BoltzTraP2, band interpolation and search for valleys (11 atoms, 16 bands, 240 irreducible k-points): 3 s on 4 vCPUs (Intel Xeon).", "Together these used 32 vCPU-minutes."]}}